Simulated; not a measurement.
{"formula": "Na2Sb(SO4)F3", "space_group": "Cmce", "property": "elastic stiffness", "method": {"name": "r²SCAN, from the stresses under strains of about 1% with the atoms relaxed, at 0 K", "program": "dft", "known_error": "In our tests of r²SCAN on semiconductors and insulators without moments, the bulk modulus was typically 6% from the measured one (167 crystals), and the shear modulus 4%, mostly too high (57)."}, "notes": ["The constants are the independent ones, in Voigt's notation, with x along a and y in the plane of a and b.", "The first three moduli are a polycrystal's, as Hill's means of Reuss's and Voigt's bounds, and they give the sound speeds and the Debye temperature. The hydrostatic bulk modulus is a single crystal's, in the limit of zero pressure. The minimum conductivity is Cahill's estimate of what vibrations alone would carry in the same solid fully disordered, at high temperature, and isn't the crystal's.", "An elastically stable crystal can still have unstable vibrations.", "The values leave out spin–orbit coupling.", "The remaining notes are on the crystal's structure and ground state.", "The gap in r²SCAN is typically 20 to 30% too narrow, by our tests."], "structure": {"cell": {"a": 15.024, "b": 7.131, "c": 11.086}, "sites": [["Na", "8d", 0.1175, 0, 0], ["Na", "8e", 0.25, 0.2194, 0.25], ["Sb", "8f", 0, 0.1102, 0.3358], ["S", "8d", 0.3166, 0, 0], ["O", "16g", 0.1249, 0.165, 0.4764], ["O", "16g", 0.2398, 0.0346, 0.6065], ["F", "8f", 0, 0.1212, 0.8825], ["F", "16g", 0.0925, 0.1904, 0.2192]], "relaxed_in": "r²SCAN", "starting_structure": "a measured one from the Crystallography Open Database"}, "values": {"bulk_modulus_GPa": 36.4, "shear_modulus_GPa": 15.7, "young_modulus_GPa": 41.1, "poisson_ratio": 0.31, "elastically_stable": true, "elastic_constants_GPa": {"C11": 71.1, "C12": 21.5, "C13": 26.4, "C22": 62.5, "C23": 27.5, "C33": 46.2, "C44": 25.1, "C55": 8.3, "C66": 16.9}, "density_g_per_cm3": 3.59, "hydrostatic_bulk_modulus_GPa": 36.0, "bulk_modulus_bounds_GPa": [36.0, 36.7], "shear_modulus_bounds_GPa": [14.3, 17.0], "universal_anisotropy_index": 0.95, "bulk_over_shear_modulus": 2.32, "young_moduli_along_x_y_z_GPa": [55.3, 45.5, 29.6], "linear_compressibilities_along_x_y_z_per_TPa": [6.83, 7.92, 13.0], "longitudinal_sound_speed_km_per_s": 4.0, "transverse_sound_speed_km_per_s": 2.09, "mean_sound_speed_km_per_s": 2.34, "debye_temperature_K": 292, "minimum_lattice_thermal_conductivity_W_per_m_K": 0.8}, "ground_state": {"method": "r²SCAN", "program": "dft", "energy_above_hull_meV_per_atom": 0, "magnetic_order": "none"}, "run_times": {"this_property": ["r²SCAN relaxation in a fixed cell for the elastic constants, 7 runs (44 atoms, 45 k-points): from 12 s (2 steps) to 2.6 min (8 steps) on 16 vCPUs, summing to 8.5 min."]}}